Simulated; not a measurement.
{"formula": "CaRu2O6", "space_group": "P-31m", "property": "altermagnetism and spin splitting", "method": {"name": "r²SCAN", "program": "dft", "known_error": "Its classing of a given order agreed with a second analysis for all 137 antiferromagnets in our tests, so it is as sure as the calculated order and structure."}, "notes": ["The remaining notes are on the crystal's structure and ground state.", "r²SCAN can choose the wrong magnetic order, or give one to a crystal that really has none."], "caution": "The crystal's structure or ground state is in some doubt; see the notes after the results.", "values": {"is_altermagnet": false, "largest_spin_moment_within_a_sphere_μB": 1.43}, "structure": {"cell": {"a": 5.176, "c": 4.905}, "sites": [["Ca", "1a", 0, 0, 0], ["Ru", "2d", "1/3", "2/3", 0.5], ["O", "6k", 0.3714, 0, 0.2868]], "relaxed_in": "r²SCAN", "starting_structure": "a calculated one from the Alexandria database"}, "ground_state": {"method": "r²SCAN", "program": "dft", "energy_above_hull_meV_per_atom": 0, "magnetic_order": "antiferromagnetic"}, "notes_on_the_results": {"notes": ["In the calculated order, spins are opposed in all of the Ru–Ru pairs at 2.99 Å. The real crystal's pattern can be another.", "It isn't an altermagnet, since a translation takes one spin's atoms to the other's, which makes the two spins' bands the same at every k-point. None of the orders that were searched is one.", "The remaining notes are on the crystal's structure and ground state.", "Without a U, the gap in r²SCAN of a compound with moments on an open d shell can be several times too narrow.", "The ground state leaves out spin–orbit coupling, which is strong on Ru, and can change or remove the moments, and with them the order and any gap."]}}